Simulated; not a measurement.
{"formula": "CoPS", "space_group": "Pmn2_1", "property": "band gap under pressure", "method": {"name": "r²SCAN, from cells of slightly less and more volume with the shape and atoms relaxed, at 0 K", "program": "dft", "known_error": "In our tests of r²SCAN on nine mostly stiff crystals without moments, the gap's dE/d ln V was on average 1.0 eV from the measured one and its dE/dP 7 meV per GPa, though a soft crystal's error per GPa can be many times that."}, "caution": "Some of these results are doubtful; see the notes after them.", "structure": {"cell": {"a": 3.373, "b": 4.44, "c": 5.39}, "sites": [["Co", "2a", 0, 0.2449, 0], ["P", "2a", 0, 0.0481, 0.3783], ["S", "2a", 0, 0.4422, 0.6183]], "relaxed_in": "r²SCAN", "starting_structure": "a calculated one from the Alexandria database"}, "values": {"gap_slope_with_pressure_meV_per_GPa": 4.8, "gap_slope_with_log_volume_eV": -0.75, "least_direct_gap_slope_with_log_volume_eV": -0.08, "hydrostatic_bulk_modulus_GPa": 158}, "ground_state": {"method": "r²SCAN", "program": "dft", "energy_above_hull_meV_per_atom": 0, "band_gap_eV": 0.38, "magnetic_order": "none"}, "notes_on_the_results": {"notes": ["With 1% less and more volume (steps of 0.01 in ln V), and the shape and atoms relaxed, the pressure changes by +1.62 and −1.54 GPa, which is a bulk modulus of 158 GPa. Each 1% of volume changes a by 0.35%, b by 0.34% and c by 0.31%.", "The r²SCAN gap changes by +8 meV when squeezed and by −7 meV when stretched, so dE/d ln V is −0.75 eV and dE/dP is 4.8 meV per GPa.", "The least direct gap changes by 0 meV when squeezed and by −1 meV when stretched, so its dE/d ln V is −0.08 eV and its dE/dP is 0.5 meV per GPa.", "A slope of under 1 eV in the volume is within the method's error, so even its sign is unsure.", "The remaining notes are on the crystal's structure and ground state.", "In r²SCAN, a gap as narrow as this crystal's is often half the real one, or less."]}, "run_times": {"this_property": ["r²SCAN relaxation in a fixed cell, 6 runs (6 atoms, 480 k-points): from 16 s (2 steps) to 50 s (4 steps) on 4 vCPUs (Intel Xeon), summing to 3.5 min.", "r²SCAN single point with band energies, 3 runs (6 atoms, 280 k-points): from 11 s to 25 s (both of those: bands at 76 k-points) on 4 vCPUs (Intel Xeon), summing to 47 s.", "Together these used 17 vCPU-minutes."]}}